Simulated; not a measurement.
{"material": "amorphous Hf₀.₇Ge₀.₃O₂ on monolayer MoSe₂", "family": "amorphous insulators on monolayer channels", "design": {"channel": "MoSe2", "host": "Hf", "guest": "Ge", "share": 0.3, "nitrogen": 0}, "what": "one periodic stack of amorphous Hf₀.₇Ge₀.₃O₂ and monolayer MoSe₂, with two interfaces", "formula": "Hf28Mo12Ge12H8O84Se24", "method": "A stack is periodic, with one perfect trigonal prismatic sheet of 12 formula units between the two faces of a film of the insulator. The film was melted and quenched alone by the learned potential PET-MAD, with every mass set to 25 u, and four hydrogens on each face, which extra anions balance (two H₂O in an oxide). Restraints kept it within 21 Å, the anions apart, and each hydrogen on an anion near its face. That potential, with D3's dispersion, laid the sheet on the film and set the stack's height. Then r²SCAN+rVV10 relaxed its atoms for up to about eight steps at Γ, and r²SCAN at one other k-point lined up the sheet and the film's middle by the potentials at their atoms. The insulator's edges are medians over 6 cells of the glass alone, which PET-MAD quenched and r²SCAN relaxed. They are from PBE0 with 1/ε∞ of exact exchange, in one snapshot of PET-MAD's zero-point and 300 K vibrations. The sheet is cut from the 2H crystal, as r²SCAN+rVV10 relaxes that. Its edges are the free sheet's in HSE06, each moved as spin–orbit coupling moves r²SCAN's. The code is our DFT code, but for the crystal, the spin–orbit shifts and the glass's ε∞, which are VASP's.", "check_against_measurements": {"summary": "This method failed its check, against 20 barriers for holes by photoemission on MoS₂ and WS₂ of one or more layers. A change of insulator was 1.31 eV off (root mean square), where 0.5 was allowed and predicting no change gives 1.28. The values were 1.0 eV off, and the worst, one each of TiO₂ and ZnO, 2.5 eV. Three changes of channel on silica were 0.95 eV off, against 0.57. Six conduction edges by internal photoemission were from 0.4 eV too low to 1.4 eV too high. These figures are from before hydrogen was tethered to the anions in the melt. The channel's gap, which the barrier for electrons subtracts, is unchecked, as are the density, the permittivity and the bonds.", "properties": {}}, "caveats": ["The barriers rest on the dipoles of the film's faces, which the potential and the assumed amount of hydrogen set, and the standard errors leave that out. The potential feels no long-range field, and nothing keeps a film unpolarised. So a stack's barriers are for the film's middle, between faces whose own can differ by 2 eV. An insulator that is grown on a sheet may meet it quite differently, and its screening of the sheet's gap isn't included.", "A stack has a gap if r²SCAN gives it over 0.3 eV at its one k-point. The others are averaged in, and the mean is unsound if they are the majority.", "By our own rule, a cell is partly crystallised if its cations' strongest Bragg peak is over half a perfect crystal's. Glassy ones have 0.15 to 0.4 of it, and some lie between.", "The hybrid's gaps of these glasses can miss those of real films by about 2 eV either way. Silica's is 9.9 eV against a measured 8.9 (Afanas'ev and Stesmans, 2000).", "The quick quench leaves defects in some films, such as molecules of water, or silicon with under four anions."], "this_stack": {"electron_barrier_ev": 1.591, "hole_barrier_ev": 2.666, "r2scan_gap_at_one_k_point_ev": 1.995}, "mean_of_all_stacks": {"electron_barrier_ev": 1.415, "hole_barrier_ev": 2.844, "percent_with_a_gap": 100.0}, "partly_crystallised": false, "strongest_bragg_peak_of_the_cations": 0.245, "closest_pair_across_without_hydrogen": {"atoms": "Se–O", "angstrom": 2.92}, "hydrogens_on_no_anion": 0, "oxygens_with_two_or_more_hydrogens": 0, "quench_ps": 14.7, "structure_from_learned_potential": {"lattice_angstrom": [[11.46, 0.0, 0.0], [-5.73, 9.924, 0.0], [0.0, 0.0, 23.133]], "sites_fractional": [["Mo", 0.1754, 0.6781, 0.0738], ["Se", 0.8437, 0.347, 0.0036], ["Se", 0.8421, 0.3454, 0.1445], ["Mo", 0.3424, 0.0112, 0.0735], ["Se", 0.0093, 0.6775, 0.0019], ["Se", 0.0094, 0.6791, 0.1455], ["Mo", 0.1769, 0.1772, 0.0717], ["Se", 0.8422, 0.8428, 0.0011], ["Se", 0.8423, 0.8441, 0.1446], ["Mo", 0.3424, 0.511, 0.0732], ["Se", 0.0087, 0.1779, 0.0008], ["Se", 0.0099, 0.1748, 0.1422], ["Mo", 0.5088, 0.8439, 0.0738], ["Se", 0.1752, 0.5113, 0.0017], ["Se", 0.1763, 0.5113, 0.1448], ["Mo", 0.5087, 0.3445, 0.0732], ["Se", 0.1764, 0.0096, 0.0009], ["Se", 0.1755, 0.0118, 0.1444], ["Mo", 0.6753, 0.6774, 0.0734], ["Se", 0.3437, 0.3455, 0.0009], ["Se", 0.3411, 0.3433, 0.1443], ["Mo", 0.8419, 0.0092, 0.0723], ["Se", 0.5089, 0.678, 0.0018], ["Se", 0.5088, 0.6772, 0.145], ["Mo", 0.6753, 0.1782, 0.0735], ["Se", 0.3422, 0.8441, 0.0022], ["Se", 0.3424, 0.8449, 0.1452], ["Mo", 0.8427, 0.5132, 0.0741], ["Se", 0.5093, 0.1779, 0.0019], ["Se", 0.5088, 0.1783, 0.1451], ["Mo", 0.0094, 0.844, 0.0731], ["Se", 0.676, 0.511, 0.0018], ["Se", 0.6745, 0.511, 0.1453], ["Mo", 0.0098, 0.3447, 0.0735], ["Se", 0.6748, 0.0112, 0.0019], ["Se", 0.6772, 0.0117, 0.1446], ["O", 0.8464, 0.6425, 0.2861], ["O", 0.3821, 0.7237, 0.3411], ["O", 0.7948, 0.1098, 0.8151], ["O", 0.4739, 0.035, 0.5299], ["Hf", 0.6093, 0.1502, 0.8264], ["O", 0.9248, 0.0435, 0.5401], ["O", 0.4319, 0.3908, 0.7849], ["O", 0.0157, 0.5225, 0.5051], ["Ge", 0.4234, 0.3117, 0.4302], ["Ge", 0.9189, 0.5412, 0.6704], ["Hf", 0.1268, 0.4068, 0.6558], ["O", 0.4932, 0.9713, 0.7637], ["Ge", 0.9275, 0.4951, 0.8099], ["Hf", 0.9218, 0.3517, 0.3168], ["O", 0.9861, 0.2365, 0.725], ["O", 0.5009, 0.95, 0.868], ["O", 0.0179, 0.8731, 0.3644], ["O", 0.5131, 0.4671, 0.6794], ["O", 0.7476, 0.4989, 0.6758], ["O", 0.8974, 0.7952, 0.813], ["O", 0.2266, 0.797, 0.5279], ["O", 0.7002, 0.1942, 0.7446], ["O", 0.2232, 0.4554, 0.7396], ["O", 0.005, 0.2489, 0.6014], ["O", 0.2009, 0.8463, 0.703], ["Hf", 0.8534, 0.3598, 0.472], ["Hf", 0.3965, 0.5612, 0.4994], ["O", 0.6855, 0.222, 0.4268], ["O", 0.9224, 0.2223, 0.481], ["O", 0.1626, 0.2346, 0.814], ["O", 0.6465, 0.6193, 0.7688], ["Hf", 0.5432, 0.0768, 0.6842], ["Hf", 0.0885, 0.797, 0.7881], ["O", 0.1568, 0.7065, 0.4074], ["O", 0.1892, 0.987, 0.8119], ["O", 0.6867, 0.0084, 0.5029], ["Ge", 0.0958, 0.6863, 0.4817], ["O", 0.9996, 0.1057, 0.4072], ["Ge", 0.51, 0.916, 0.4999], ["O", 0.1428, 0.3813, 0.3433], ["Hf", 0.131, 0.032, 0.4094], ["Hf", 0.5251, 0.7699, 0.6211], ["O", 0.8035, 0.8247, 0.4887], ["O", 0.8588, 0.5673, 0.3958], ["Ge", 0.4067, 0.8291, 0.8094], ["Hf", 0.834, 0.002, 0.458], ["Ge", 0.0948, 0.326, 0.7851], ["O", 0.7365, 0.3541, 0.3149], ["Hf", 0.2817, 0.0096, 0.5222], ["O", 0.2068, 0.8332, 0.3034], ["O", 0.128, 0.0393, 0.4951], ["O", 0.7135, 0.9097, 0.5984], ["O", 0.9754, 0.3906, 0.4018], ["O", 0.5501, 0.5731, 0.3098], ["Hf", 0.5661, 0.7183, 0.3615], ["O", 0.0202, 0.6726, 0.6243], ["O", 0.2379, 0.1133, 0.7001], ["O", 0.2393, 0.5947, 0.6261], ["Hf", 0.1027, 0.3107, 0.4302], ["O", 0.9546, 0.414, 0.6605], ["O", 0.5155, 0.1756, 0.6209], ["O", 0.9866, 0.6378, 0.8509], ["Hf", 0.6896, 0.5272, 0.3343], ["O", 0.7846, 0.9556, 0.7318], ["O", 0.4417, 0.8898, 0.6422], ["O", 0.0506, 0.5556, 0.3079], ["O", 0.7297, 0.1051, 0.658], ["O", 0.738, 0.9119, 0.3803], ["O", 0.208, 0.332, 0.5066], ["Hf", 0.2026, 0.5713, 0.3627], ["O", 0.5077, 0.69, 0.4422], ["Hf", 0.3544, 0.9009, 0.3699], ["O", 0.238, 0.7619, 0.8129], ["O", 0.4408, 0.7633, 0.5384], ["O", 0.3035, 0.1712, 0.5723], ["O", 0.6959, 0.6516, 0.3972], ["O", 0.4869, 0.075, 0.3341], ["O", 0.025, 0.9775, 0.6187], ["O", 0.492, 0.7007, 0.6991], ["Hf", 0.1302, 0.1814, 0.5647], ["O", 0.7832, 0.1499, 0.3274], ["Hf", 0.8137, 0.1261, 0.5773], ["O", 0.5493, 0.393, 0.584], ["O", 0.0075, 0.3965, 0.822], ["O", 0.7624, 0.6419, 0.561], ["Hf", 0.3033, 0.1732, 0.7878], ["O", 0.4642, 0.1897, 0.833], ["Hf", 0.8461, 0.8483, 0.5781], ["O", 0.9914, 0.8512, 0.7171], ["Hf", 0.7991, 0.7953, 0.7364], ["O", 0.2247, 0.9411, 0.6056], ["O", 0.7318, 0.7267, 0.653], ["O", 0.4747, 0.9008, 0.428], ["Ge", 0.7885, 0.0054, 0.3148], ["O", 0.748, 0.4048, 0.8035], ["O", 0.7143, 0.2234, 0.8974], ["O", 0.9297, 0.0327, 0.2761], ["Ge", 0.1315, 0.949, 0.669], ["O", 0.4861, 0.2302, 0.7218], ["O", 0.4446, 0.6997, 0.8159], ["Hf", 0.2256, 0.7657, 0.6248], ["O", 0.7207, 0.4323, 0.4927], ["Hf", 0.5834, 0.2621, 0.5396], ["O", 0.2407, 0.5211, 0.4418], ["O", 0.2715, 0.9742, 0.4257], ["O", 0.6405, 0.8631, 0.284], ["O", 0.5399, 0.3342, 0.3734], ["O", 0.9781, 0.2924, 0.247], ["O", 0.7568, 0.2576, 0.5499], ["Hf", 0.6141, 0.4254, 0.7514], ["O", 0.4353, 0.2003, 0.4778], ["Ge", 0.8085, 0.1208, 0.7338], ["O", 0.51, 0.6026, 0.5803], ["Hf", 0.3966, 0.2691, 0.6466], ["O", 0.9797, 0.5925, 0.7431], ["O", 0.242, 0.3174, 0.6329], ["Ge", 0.6162, 0.2249, 0.3616], ["O", 0.4822, 0.4603, 0.4671], ["Hf", 0.9992, 0.7007, 0.3386], ["Ge", 0.6322, 0.5574, 0.617], ["Hf", 0.7868, 0.6313, 0.4696], ["O", 0.9852, 0.7485, 0.4829], ["Hf", 0.4394, 0.568, 0.7589], ["O", 0.262, 0.2399, 0.3999], ["H", 0.0668, 0.3527, 0.2321], ["H", 0.9717, 0.1267, 0.2631], ["H", 0.6367, 0.8438, 0.2432], ["H", 0.2267, 0.8197, 0.2643], ["H", 0.4749, 0.9259, 0.9078], ["H", 0.8037, 0.0354, 0.8291], ["H", 0.8534, 0.7303, 0.8434], ["H", 0.7996, 0.2263, 0.8971]]}, "structure_after_r2scan": {"lattice_angstrom": [[11.46, 0.0, 0.0], [-5.73, 9.924, 0.0], [0.0, 0.0, 23.133]], "sites_fractional": [["Mo", 0.2202, 0.7048, 0.074], ["Se", 0.8887, 0.3737, 0.002], ["Se", 0.8874, 0.3749, 0.1446], ["Mo", 0.3879, 0.0402, 0.074], ["Se", 0.0556, 0.7066, 0.0013], ["Se", 0.054, 0.7064, 0.1457], ["Mo", 0.2225, 0.2056, 0.0723], ["Se", 0.8883, 0.8721, 0.0012], ["Se", 0.8881, 0.8721, 0.1453], ["Mo", 0.3876, 0.5395, 0.0737], ["Se", 0.0543, 0.2059, 0.001], ["Se", 0.0566, 0.2041, 0.1435], ["Mo", 0.5557, 0.8731, 0.0741], ["Se", 0.2208, 0.539, 0.0018], ["Se", 0.2205, 0.5382, 0.146], ["Mo", 0.5548, 0.3731, 0.0732], ["Se", 0.2222, 0.0388, 0.0009], ["Se", 0.2212, 0.04, 0.1454], ["Mo", 0.7216, 0.7058, 0.0733], ["Se", 0.3888, 0.3741, 0.001], ["Se", 0.3876, 0.3719, 0.145], ["Mo", 0.8878, 0.0383, 0.0731], ["Se", 0.5545, 0.7065, 0.0019], ["Se", 0.5555, 0.7058, 0.1455], ["Mo", 0.7211, 0.2066, 0.0734], ["Se", 0.3878, 0.8724, 0.0032], ["Se", 0.3876, 0.8726, 0.1458], ["Mo", 0.8881, 0.5409, 0.073], ["Se", 0.5539, 0.2058, 0.0018], ["Se", 0.5549, 0.207, 0.1456], ["Mo", 0.0553, 0.8729, 0.0733], ["Se", 0.7214, 0.5396, 0.0009], ["Se", 0.721, 0.5392, 0.1452], ["Mo", 0.0546, 0.3726, 0.0737], ["Se", 0.7211, 0.0395, 0.0017], ["Se", 0.723, 0.0407, 0.1456], ["O", 0.8325, 0.637, 0.2859], ["O", 0.3655, 0.7159, 0.3412], ["O", 0.7836, 0.1013, 0.8144], ["O", 0.46, 0.026, 0.5287], ["Hf", 0.6059, 0.1476, 0.8275], ["O", 0.9118, 0.0341, 0.5394], ["O", 0.4185, 0.3814, 0.7833], ["O", 0.0033, 0.5116, 0.5042], ["Ge", 0.4132, 0.3067, 0.4304], ["Ge", 0.9075, 0.5303, 0.6732], ["Hf", 0.1153, 0.3977, 0.6559], ["O", 0.4848, 0.9642, 0.7632], ["Ge", 0.9186, 0.4863, 0.8119], ["Hf", 0.9087, 0.3449, 0.3154], ["O", 0.9744, 0.2277, 0.725], ["O", 0.4969, 0.9467, 0.8681], ["O", 0.0061, 0.8667, 0.3655], ["O", 0.5011, 0.4597, 0.6792], ["O", 0.7374, 0.4853, 0.6808], ["O", 0.8856, 0.7835, 0.8131], ["O", 0.2102, 0.7881, 0.5284], ["O", 0.6905, 0.1874, 0.7441], ["O", 0.2109, 0.4469, 0.7394], ["O", 0.9926, 0.2395, 0.6013], ["O", 0.1907, 0.8395, 0.7041], ["Hf", 0.8388, 0.3507, 0.4714], ["Hf", 0.3816, 0.5542, 0.4982], ["O", 0.6722, 0.2149, 0.4255], ["O", 0.909, 0.2129, 0.4802], ["O", 0.1516, 0.2262, 0.8137], ["O", 0.6352, 0.6104, 0.7687], ["Hf", 0.5312, 0.0708, 0.6847], ["Hf", 0.0793, 0.7894, 0.7895], ["O", 0.1401, 0.6975, 0.4081], ["O", 0.1793, 0.9797, 0.8125], ["O", 0.674, 0.9987, 0.5028], ["Ge", 0.0796, 0.6767, 0.4823], ["O", 0.9885, 0.0978, 0.407], ["Ge", 0.4976, 0.9086, 0.4983], ["O", 0.1295, 0.3744, 0.3437], ["Hf", 0.1218, 0.0265, 0.4094], ["Hf", 0.5088, 0.7646, 0.6205], ["O", 0.7898, 0.8171, 0.4874], ["O", 0.8423, 0.5601, 0.3953], ["Ge", 0.4, 0.825, 0.8104], ["Hf", 0.8215, 0.9941, 0.4569], ["Ge", 0.0833, 0.3173, 0.7853], ["O", 0.7229, 0.3485, 0.3132], ["Hf", 0.2682, 0.0006, 0.5226], ["O", 0.191, 0.8242, 0.3036], ["O", 0.1152, 0.0305, 0.495], ["O", 0.6997, 0.8974, 0.5981], ["O", 0.9589, 0.3797, 0.4003], ["O", 0.5339, 0.5669, 0.3087], ["Hf", 0.5514, 0.7124, 0.3602], ["O", 0.0058, 0.6631, 0.6267], ["O", 0.2258, 0.1054, 0.7007], ["O", 0.2281, 0.5877, 0.6269], ["Hf", 0.0893, 0.3024, 0.4299], ["O", 0.9431, 0.4042, 0.6597], ["O", 0.5023, 0.1666, 0.6204], ["O", 0.9781, 0.6297, 0.8526], ["Hf", 0.6738, 0.5206, 0.3327], ["O", 0.7739, 0.9462, 0.7308], ["O", 0.4283, 0.8835, 0.6419], ["O", 0.0346, 0.5482, 0.308], ["O", 0.7162, 0.0941, 0.6575], ["O", 0.7237, 0.9072, 0.3789], ["O", 0.1945, 0.3222, 0.5062], ["Hf", 0.1865, 0.5638, 0.3629], ["O", 0.4911, 0.6817, 0.4407], ["Hf", 0.3409, 0.8937, 0.3692], ["O", 0.2314, 0.7592, 0.8151], ["O", 0.426, 0.7555, 0.5369], ["O", 0.2906, 0.162, 0.5727], ["O", 0.6815, 0.647, 0.3952], ["O", 0.4709, 0.0686, 0.3336], ["O", 0.0117, 0.9692, 0.6193], ["O", 0.4826, 0.6907, 0.6971], ["Hf", 0.1174, 0.1722, 0.5646], ["O", 0.7615, 0.144, 0.3255], ["Hf", 0.8015, 0.1174, 0.5769], ["O", 0.5364, 0.3851, 0.5844], ["O", 0.9956, 0.3847, 0.8236], ["O", 0.7409, 0.6325, 0.5589], ["Hf", 0.2938, 0.1657, 0.7884], ["O", 0.4592, 0.1861, 0.8321], ["Hf", 0.8342, 0.8391, 0.5772], ["O", 0.9806, 0.8421, 0.718], ["Hf", 0.7882, 0.7858, 0.7361], ["O", 0.2106, 0.9322, 0.6061], ["O", 0.725, 0.7158, 0.6528], ["O", 0.4651, 0.8958, 0.4261], ["Ge", 0.767, 0.9991, 0.3128], ["O", 0.7392, 0.3974, 0.8045], ["O", 0.7178, 0.2258, 0.8964], ["O", 0.9073, 0.027, 0.2738], ["Ge", 0.1192, 0.9412, 0.6697], ["O", 0.4742, 0.2211, 0.7212], ["O", 0.4367, 0.6946, 0.8141], ["Hf", 0.2101, 0.757, 0.6259], ["O", 0.7082, 0.424, 0.4927], ["Hf", 0.5713, 0.2551, 0.5397], ["O", 0.2258, 0.5129, 0.4416], ["O", 0.2595, 0.9659, 0.4262], ["O", 0.6171, 0.8586, 0.2833], ["O", 0.5282, 0.3282, 0.3734], ["O", 0.976, 0.2845, 0.249], ["O", 0.7428, 0.2467, 0.5489], ["Hf", 0.6042, 0.4163, 0.7522], ["O", 0.422, 0.1944, 0.4784], ["Ge", 0.7963, 0.1109, 0.7334], ["O", 0.4914, 0.5939, 0.5804], ["Hf", 0.384, 0.2609, 0.6468], ["O", 0.9756, 0.5828, 0.7448], ["O", 0.23, 0.3088, 0.6329], ["Ge", 0.6045, 0.2178, 0.3595], ["O", 0.4731, 0.4561, 0.4677], ["Hf", 0.9839, 0.6936, 0.3383], ["Ge", 0.6119, 0.5512, 0.6152], ["Hf", 0.7681, 0.6222, 0.4683], ["O", 0.9661, 0.7353, 0.4848], ["Hf", 0.4299, 0.5599, 0.7581], ["O", 0.2514, 0.2353, 0.4004], ["H", 0.0732, 0.3284, 0.2471], ["H", 0.9491, 0.1223, 0.2611], ["H", 0.6099, 0.8374, 0.2425], ["H", 0.2076, 0.8032, 0.2651], ["H", 0.4682, 0.9254, 0.9081], ["H", 0.793, 0.0293, 0.831], ["H", 0.8419, 0.7207, 0.8443], ["H", 0.8088, 0.243, 0.8918]]}, "definitions": "The barrier for holes is the channel's valence edge less the insulator's, and that for electrons is the insulator's conduction edge less the channel's. By our own rule, the glass's valence edge passes over one filled level for every 20 anions, which in oxides usually puts it 0.2 to 0.7 eV under the highest, and with nitrogen can put it further. Its conduction edge passes over up to as many empty levels that are spread over fewer than ten atoms.", "run_times": ["r²SCAN and HSE06 on the channel in our DFT code, 2 runs (3 to 12 atoms): 10 to 58 s each on 16 vCPUs (AMD EPYC).", "melt, quench and vibrations of the glass with PET-MAD, 6 runs (102 atoms): 838 to 933 s each on 4 vCPUs (Intel Xeon).", "r²SCAN relaxation of the glass in our DFT code, 6 runs (102 atoms): 213 to 309 s each on 16 vCPUs (AMD EPYC).", "levels of the glass in our DFT code, once with HSE06 and twice with dielectric-dependent PBE0, 6 runs (102 atoms): 456 to 827 s each on 16 vCPUs (AMD EPYC, Intel Xeon).", "melt and quench of the film with PET-MAD, 16 runs (132 atoms): 987 to 2,175 s each on 4 vCPUs (AMD EPYC, Intel Xeon).", "relaxation of the sheet on the film with PET-MAD and D3, 16 runs (168 atoms): 378 to 940 s each on 4 vCPUs (AMD EPYC, Intel Xeon).", "r²SCAN+rVV10 relaxation of the stack in our DFT code, 16 runs (168 atoms): 111 to 201 s each on 16 vCPUs (AMD EPYC)."]}